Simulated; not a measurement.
{"formula": "Ba8Sn4S15", "space_group": "Pca2_1", "property": "relaxed structure and ground state", "method": {"name": "PBE", "program": "dft", "in_general": "The crystal is relaxed with density functional theory in a plane-wave PAW code, using PBE, a GGA functional, with spin. DFT starts from a learned potential's guess (PET-MAD or PET-OMat) where that lies near the starting structure, and from the starting structure too where the guess goes far. A few collinear magnetic orders are tried wherever a moment survives, and the relaxation keeps the starting symmetry unless such an order lowers it. All this is at 0 K, for perfectly ordered crystals, without zero-point energy, spin–orbit coupling, a Hubbard U or long-range dispersion forces."}, "structure": {"cell": {"a": 29.037, "b": 8.688, "c": 25.628}, "sites": [["Ba", "4a", 0.0151, 0.1549, 0], ["Ba", "4a", 0.0195, 0.5515, 0.1419], ["Ba", "4a", 0.0207, 0.0662, 0.3144], ["Ba", "4a", 0.0236, 0.3532, 0.4643], ["Ba", "4a", 0.1063, 0.7463, 0.3777], ["Ba", "4a", 0.1184, 0.7806, 0.724], ["Ba", "4a", 0.125, 0.4205, 0.9106], ["Ba", "4a", 0.1276, 0.2776, 0.7235], ["Ba", "4a", 0.1302, 0.9127, 0.1953], ["Ba", "4a", 0.1297, 0.9472, 0.5415], ["Ba", "4a", 0.1361, 0.3977, 0.2569], ["Ba", "4a", 0.1381, 0.7475, 0.0383], ["Ba", "4a", 0.2235, 0.5637, 0.4575], ["Ba", "4a", 0.2259, 0.0824, 0.9921], ["Ba", "4a", 0.2414, 0.4495, 0.1259], ["Ba", "4a", 0.2444, 0.9519, 0.3238], ["Sn", "4a", 0.0037, 0.0621, 0.1542], ["Sn", "4a", 0.006, 0.569, 0.3065], ["Sn", "4a", 0.1193, 0.3259, 0.0741], ["Sn", "4a", 0.123, 0.9065, 0.891], ["Sn", "4a", 0.1263, 0.427, 0.5639], ["Sn", "4a", 0.1419, 0.1627, 0.4049], ["Sn", "4a", 0.2382, 0.4304, 0.8119], ["Sn", "4a", 0.2439, 0.9203, 0.6396], ["S", "4a", 0.021, 0.2644, 0.8754], ["S", "4a", 0.0435, 0.0458, 0.722], ["S", "4a", 0.0413, 0.7655, 0.6014], ["S", "4a", 0.0452, 0.5175, 0.7399], ["S", "4a", 0.0496, 0.8929, 0.0992], ["S", "4a", 0.0574, 0.7411, 0.8808], ["S", "4a", 0.0591, 0.4898, 0.0177], ["S", "4a", 0.0608, 0.2083, 0.2022], ["S", "4a", 0.0606, 0.3963, 0.3495], ["S", "4a", 0.0622, 0.2592, 0.5778], ["S", "4a", 0.0633, 0.0264, 0.4389], ["S", "4a", 0.0654, 0.7121, 0.2596], ["S", "4a", 0.1074, 0.6034, 0.4922], ["S", "4a", 0.1156, 0.0765, 0.9668], ["S", "4a", 0.1333, 0.5483, 0.1416], ["S", "4a", 0.1353, 0.0484, 0.3112], ["S", "4a", 0.1475, 0.0269, 0.8114], ["S", "4a", 0.1544, 0.5398, 0.6433], ["S", "4a", 0.1626, 0.5351, 0.8007], ["S", "4a", 0.1679, 0.0235, 0.6518], ["S", "4a", 0.185, 0.424, 0.0164], ["S", "4a", 0.1884, 0.764, 0.9257], ["S", "4a", 0.1882, 0.9261, 0.4347], ["S", "4a", 0.1917, 0.2841, 0.5309], ["S", "4a", 0.1933, 0.0939, 0.115], ["S", "4a", 0.1991, 0.6061, 0.3338], ["S", "4a", 0.2344, 0.2776, 0.8909], ["S", "4a", 0.2325, 0.7664, 0.2124], ["S", "4a", 0.2444, 0.7721, 0.5584], ["S", "4a", 0.2409, 0.2688, 0.2397]], "relaxed_in": "PBE", "starting_structure": "a measured one from the Crystallography Open Database", "before_relaxation": {"space_group": "Pca2_1", "cell": {"a": 28.715, "b": 8.508, "c": 25.367}, "sites": [["Ba", "4a", 0.0126, 0.155, 0], ["Ba", "4a", 0.0182, 0.5545, 0.1428], ["Ba", "4a", 0.0201, 0.0617, 0.3128], ["Ba", "4a", 0.0239, 0.3533, 0.4631], ["Ba", "4a", 0.1069, 0.7438, 0.3759], ["Ba", "4a", 0.1172, 0.7947, 0.7213], ["Ba", "4a", 0.1237, 0.4208, 0.9069], ["Ba", "4a", 0.1281, 0.292, 0.7212], ["Ba", "4a", 0.1313, 0.9082, 0.1941], ["Ba", "4a", 0.1314, 0.9448, 0.5412], ["Ba", "4a", 0.1374, 0.394, 0.2546], ["Ba", "4a", 0.1377, 0.7536, 0.0368], ["Ba", "4a", 0.2237, 0.5648, 0.4554], ["Ba", "4a", 0.225, 0.084, 0.9904], ["Ba", "4a", 0.242, 0.4481, 0.1246], ["Ba", "4a", 0.248, 0.9487, 0.3218], ["Sn", "4a", 0.0038, 0.0591, 0.1528], ["Sn", "4a", 0.0069, 0.5638, 0.306], ["Sn", "4a", 0.1179, 0.3267, 0.0725], ["Sn", "4a", 0.122, 0.9118, 0.8902], ["Sn", "4a", 0.1266, 0.4293, 0.5622], ["Sn", "4a", 0.1437, 0.1656, 0.403], ["Sn", "4a", 0.2374, 0.4333, 0.8101], ["Sn", "4a", 0.2435, 0.9207, 0.6379], ["S", "4a", 0.019, 0.2703, 0.8754], ["S", "4a", 0.0418, 0.0651, 0.7185], ["S", "4a", 0.0433, 0.7652, 0.6038], ["S", "4a", 0.0449, 0.5318, 0.7425], ["S", "4a", 0.049, 0.8962, 0.0959], ["S", "4a", 0.0572, 0.7427, 0.8804], ["S", "4a", 0.0585, 0.493, 0.0175], ["S", "4a", 0.0601, 0.207, 0.201], ["S", "4a", 0.0618, 0.3917, 0.348], ["S", "4a", 0.0639, 0.257, 0.5784], ["S", "4a", 0.0655, 0.0273, 0.4373], ["S", "4a", 0.0646, 0.71, 0.2578], ["S", "4a", 0.1063, 0.6027, 0.4906], ["S", "4a", 0.114, 0.0793, 0.9661], ["S", "4a", 0.1334, 0.5503, 0.1401], ["S", "4a", 0.1372, 0.0476, 0.3097], ["S", "4a", 0.143, 0.0451, 0.8121], ["S", "4a", 0.154, 0.5554, 0.6393], ["S", "4a", 0.1642, 0.5537, 0.7987], ["S", "4a", 0.1698, 0.037, 0.6505], ["S", "4a", 0.1839, 0.4257, 0.015], ["S", "4a", 0.1883, 0.7699, 0.9224], ["S", "4a", 0.1893, 0.9266, 0.4327], ["S", "4a", 0.1919, 0.2851, 0.5299], ["S", "4a", 0.1932, 0.0919, 0.1142], ["S", "4a", 0.199, 0.6047, 0.3312], ["S", "4a", 0.2326, 0.2789, 0.8884], ["S", "4a", 0.235, 0.7611, 0.2101], ["S", "4a", 0.2425, 0.7746, 0.5566], ["S", "4a", 0.2443, 0.267, 0.2382]]}}, "values": {"volume_Å3_per_atom": 29.93, "density_g_per_cm3": 4.22, "formation_energy_eV_per_atom": -1.491, "band_gap_eV": 2.03, "least_direct_gap_eV": 2.05, "magnetic_order": "none"}, "measured": ["The calculation began from the structure of COD 4001863 (Luo et al., Chemistry of Materials, 2014, doi:10.1021/cm403369m)."], "notes_on_the_results": {"notes": ["Relaxed Ba₈Sn₄S₁₅: space group Pca2_1, 216 atoms in the primitive cell, 29.93 Å³ per atom, 4.22 g/cm³", "Neighbours: Ba1 has 6 S at 3.11 to 3.55 Å [1 more S at 4.14 Å]. Ba2, Ba7 and Ba10 have 8 S at 3.11 to 3.69 Å. Ba3 and Ba16 have 8 S at 3.17 to 3.64 Å. Ba4 has 6 S at 3.08 to 3.34 Å [distorted BaS₆ trigonal prism]. Ba5 and Ba13 have 8 S at 3.15 to 3.70 Å. Ba6 and Ba8 have 7 S (6 at 3.10 to 3.21 and 1 at 3.84 to 3.86 Å) [more S from 4.19 Å]. Ba9 and Ba11 have 7 S at 3.05 to 3.45 Å. Ba12 has 8 S (7 at 3.17 to 3.46 and 1 at 3.93 Å) and 1 Sn at 3.82 Å [1 more S at 4.67 Å]. Ba14 has 8 S at 3.11 to 3.42 Å. Ba15 has 8 S at 3.16 to 3.54 Å. Sn1, Sn2, Sn4, Sn5, Sn7 and Sn8 have 4 S at 2.39 to 2.45 Å [SnS₄, with angles of 94 to 122°]. Sn3 has 4 S (3 at 2.56 to 2.68 and 1 at 3.13 Å) [SnS₄, with angles of 84 to 166°; 1 more S at 3.50 Å]. Sn6 has 3 S (1 at 2.57, 1 at 2.61 and 1 at 2.71 Å) [SnS₃ trigonal pyramid]. S1, S5, S8, S9, S13, S14, S24 and S27 have 1 Sn at 2.41 to 2.45 Å and 4 Ba at 3.07 to 3.70 Å. S2, S4, S6, S10, S17, S18, S19 and S20 have 1 Sn at 2.39 to 2.40 Å and 3 Ba at 3.10 to 3.49 Å. S3 has 1 Sn at 2.40 Å and 4 Ba (3 at 3.15 to 3.43 and 1 at 3.86 Å). S7, S11, S12, S15, S16, S21, S22 and S23 have 1 Sn at 2.43 to 2.71 Å and 5 Ba at 3.05 to 3.64 Å. S25 has 2 Sn at 2.45 and 3.13 Å and 4 Ba (3 at 3.17 to 3.40 and 1 at 3.93 Å). S26 has 1 Sn at 2.44 Å and 4 Ba at 3.16 to 3.29 Å. S28 has 1 Sn at 2.40 Å and 3 Ba (1 at 3.26, 1 at 3.30 and 1 at 3.54 Å). S29 has 1 Sn at 2.45 Å and 5 Ba at 3.21 to 3.69 Å. S30 has 1 Sn at 2.40 Å and 4 Ba at 3.27 to 3.84 Å. The shortest Ba–Sn distance is 3.77 Å.", "Formation energy: −1.491 eV per atom, from bcc Ba (space group Im-3m), grey Sn (space group Fd-3m) and orthorhombic S₈ (space group Fddd).", "Magnetism: no moments survive from a start with parallel spins.", "Band gap (PBE): 2.03 eV, indirect, from the zone-boundary point k = (0, 0.5, 0) to Γ. The least direct gap is 2.05 eV, at Γ. Here k is in the reciprocal axes of the conventional cell."]}, "run_times": {"this_calculation": ["The learned potential PET-MAD, first guess at the structure, which DFT may not use (216 atoms): 28 s on 4 vCPUs (Intel Xeon).", "PBE single point, 2 runs (216 atoms): 7.5 min (6 k-points) and 8.5 min (3 k-points, spin-polarised) on 16 vCPUs (Intel Xeon).", "PBE relaxation (216 atoms, 3 k-points, 8 steps): 9.7 min on 16 vCPUs (Intel Xeon).", "PBE single point with band energies, 2 runs (216 atoms, 3 k-points): 18 min (bands at 17 k-points) and 24 min (bands at 21 k-points) on 16 vCPUs (Intel Xeon).", "Together these used 18 vCPU-hours."]}}